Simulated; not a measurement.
{"formula": "KTh2(PO4)3", "space_group": "C2/c", "property": "band gap", "method": {"name": "HSE06, without phonons or spin–orbit coupling, but for the values that name the coupling", "program": "dft"}, "notes": ["HSE06's band edges were sought on its k-mesh, at points where the ground state's bands lie at or near their edges, and where its own levels pointed to a narrower gap. So a place that symmetry doesn't fix is usually taken from those bands, and is only rough.", "The change that spin–orbit coupling makes to the gap is from HSE06 made self-consistent with it.", "Coordinates of k are in the reciprocal axes of the conventional cell."], "values": {"band_gap_eV": 7.01, "gap_type": "indirect, but nearly direct", "valence_top_at": "Γ", "conduction_bottom_at": "near k = (1, 0.2, 0)", "least_direct_gap_eV": 7.03, "least_direct_gap_at": "zone-boundary point k = (1, 0, 0)", "band_gap_with_spin_orbit_eV": 7.05, "gap_type_with_spin_orbit": "direct, or nearly so", "least_direct_gap_with_spin_orbit_eV": 7.05}, "structure": {"cell": {"a": 17.691, "b": 6.862, "c": 8.155, "beta": 101.89}, "sites": [["K", "4e", 0, 0.0993, 0.25], ["Th", "8f", 0.1538, 0.4071, 0.0341], ["P", "4e", 0, 0.5995, 0.25], ["P", "8f", 0.1903, 0.0882, 0.6847], ["O", "8f", 0.0256, 0.2787, 0.9093], ["O", "8f", 0.0714, 0.4697, 0.2457], ["O", "8f", 0.1419, 0.0967, 0.1569], ["O", "8f", 0.154, 0.2534, 0.5713], ["O", "8f", 0.2027, 0.151, 0.8723], ["O", "8f", 0.2249, 0.4523, 0.3296]], "relaxed_in": "r²SCAN", "starting_structure": "a measured one from the Crystallography Open Database"}, "ground_state": {"method": "r²SCAN", "program": "dft", "energy_above_hull_meV_per_atom": 0, "band_gap_eV": 5.34, "band_gap_with_spin_orbit_eV": 5.34, "magnetic_order": "none"}, "notes_on_the_results": {"on_the_method": {"known_error": "In our tests on 19 crystals other than halides to which it gave over 6 eV, HSE06 missed the measured gap, mostly an edge of absorption, by 0.65 eV on average, and was usually too narrow."}}, "run_times": {"this_property": ["HSE06 single point with band energies, 2 runs (36 atoms): 22 s (9 k-points, bands at 3 k-points) and 61 s (15 k-points, bands at 8 k-points) on 16 vCPUs.", "HSE06+SOC single point with band energies (36 atoms, 9 k-points, bands at 3 k-points): 2.8 min on 32 vCPUs (Intel Xeon).", "Together these used 1.8 vCPU-hours."]}}